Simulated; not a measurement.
{"formula": "Ca8AuBi5", "space_group": "I-4", "property": "orbital make-up of the electronic states", "method": {"name": "r²SCAN+rVV10, with Löwdin's projections of the states", "program": "our DFT code", "known_error": "In our tests on 61 crystals, our DFT code and VASP agreed within 0.05 eV on a centre and 1 point on a share nine times in ten, but another choice of orbitals often changes a share by 10 to 60% of itself, and typically moves a centre by 0.1 eV, or by 0.3 for an early metal's d and 0.7 for a metal's p."}, "notes": ["Our DFT code projects the states on free atoms' orbitals, made orthogonal by Löwdin's method, and our own script averages over energy, so counts and shares are approximate.", "A shell's centre is the mean energy of the middle 80% of its filled states, over all its element's atoms, and its marks are the means around their 10% and 90% points. Its count includes its share of the bonds, so a formally empty shell has one too.", "Energies are from the valence-band top, and states are counted down to −12 eV, or −17 for Bi 6s and Bi 6p. A shell may have gaps between its marks, so its centre is a mean and needn't be a level. Weight in a distant band can pull a mark far out, and the centre too.", "The shares of the highest filled and the lowest empty state are means over any states that are degenerate with them. Those within 0.3 eV can differ, since a flatter band nearby can outweigh that state.", "The rest of the states lies in shells that aren't named, such as most elements' outer s, or in no orbital, as between the atoms. At the lowest empty state it is so large that the named shells are a poor description. Most metals' empty p shells aren't projected on, so their neighbours' counts and shares take in part of that weight.", "The empty d shell of Ca is projected on for the shares, and not for the counts.", "The d shell of Ca is wide enough to take in part of the neighbours' states, so its weight in the filled states can be too high.", "These states are calculated without spin–orbit coupling, which would split Au 5d and Bi 6p, and could mix or swap the make-up of the band edges.", "The remaining notes are on the crystal's structure and ground state.", "The ground state's two gaps alone don't show whether spin–orbit coupling has inverted the bands.", "Without spin–orbit coupling, the gap in r²SCAN+rVV10 of a compound of Pb, Bi or Po can be far wider than the real one, as it is in PbTe and Bi₂Te₃.", "With spin–orbit coupling a gap in r²SCAN+rVV10 is usually too narrow, unless the bands are inverted, so it needn't be nearer the real one than the gap without."], "structure": {"cell": {"a": 9.529, "c": 9.548}, "sites": [["Ca", "8g", 0.0712, 0.3265, 0.9535], ["Ca", "8g", 0.0772, 0.1805, 0.3128], ["Au", "2a", 0, 0, 0], ["Bi", "2c", 0, 0.5, 0.25], ["Bi", "8g", 0.1309, 0.2507, 0.633]], "relaxed_in": "r²SCAN+rVV10", "starting_structure": "a calculated one from the Alexandria database"}, "values": {"filled_shells": {"Au 5d": {"electrons_per_atom": 9.9, "centre_eV": -4.24, "lower_mark_eV": -4.4, "upper_mark_eV": -4.2}, "Bi 6s": {"electrons_per_atom": 1.8, "centre_eV": -10.12, "lower_mark_eV": -10.4, "upper_mark_eV": -9.3}, "Bi 6p": {"electrons_per_atom": 4.9, "centre_eV": -1.52, "lower_mark_eV": -2.8, "upper_mark_eV": -0.5}}, "shares_within_0.3_eV_of_the_valence_band_top_percent": {"Bi 6p": 67, "Ca 3d": 28, "the rest": 5}, "shares_within_0.3_eV_of_the_conduction_band_bottom_percent": {"Ca 3d": 53, "Bi 6p": 8, "Bi 6s": 2, "the rest": 37}, "shares_of_the_highest_filled_state_percent": {"Bi 6p": 63, "Ca 3d": 31, "the rest": 5}, "shares_of_the_lowest_empty_state_percent": {"Ca 3d": 48, "Bi 6p": 8, "Bi 6s": 1, "the rest": 42}}, "ground_state": {"method": "r²SCAN+rVV10", "program": "our DFT code", "energy_above_hull_meV_per_atom": 32, "magnetic_order": "none"}, "run_times": {"this_property": ["Our DFT code, r²SCAN+rVV10 single point with density of states, 2 runs (14 atoms, 5×5×5 k-mesh, 9×9×9 k-mesh for the density of states): 77 to 91 s each on 16 vCPUs.", "Of these, the runs added for the analysis of the shells (methods run: r²SCAN+rVV10) used 21 vCPU-minutes.", "Of these, the runs added for the analysis of the band edges (methods run: r²SCAN+rVV10) used 24 vCPU-minutes.", "A calculation may also rest on runs that weren't added for it."]}}